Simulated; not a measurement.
{"formula": "Y2ThUAs4", "space_group": "P2/m", "property": "magnetic ground state among collinear orders", "method": {"name": "r²SCAN+rVV10", "program": "dft", "known_error": "On compounds of Ce, Yb and the actinides in our tests, it told rightly whether a magnet has a net moment or is an antiferromagnet in 29 of 41, and gave moments to 30 of 43 that have no magnetic order. Its competing phases and elements may have used any of our builds. Put on one zero, their energies agreed within 0.13 meV per atom in nine of ten, but about one magnetic run in fifty ended in another state."}, "notes": ["The moments are spins alone, and a site's is that within a sphere whose radius is about 0.4 of its atom's shortest bond.", "A label such as As2 counts that element's sites, in the structure's order.", "The values with spin–orbit coupling rest on a further run, with no atom moved and the spins started along c. All the others leave it out. A small change in an actinide's spin doesn't show that the coupling matters little.", "A partly filled 5f shell has several states in r²SCAN, and a calculation can end in one that is up to 0.1 eV per atom above the lowest, with another gap and another ranking of the magnetic orders. In our tests, r²SCAN's volumes for metals with moments on uranium ran from 4% too small to 7% too large.", "The moments on uranium are the spins alone, without the orbital moment, which opposes the spin and is usually as large or larger. The real moments on uranium, and their order, may be quite different, and in many such metals they vanish.", "The fillings of the 5f orbitals in these states weren't compared, so some of the difference between them may not be a coupling of the spins.", "DFT can miss strong correlation in the 5f bands of uranium, so the real states at the Fermi level may be quite different.", "r²SCAN+rVV10 can give a metal moments that are too large, or that the real one lacks, and can choose the wrong order."], "caution": "Some of these results are doubtful; see the notes after them.", "values": {"magnetic_order": "antiferromagnetic", "kind_of_order_is_decided_in_this_method": true, "net_moment_μB_per_formula_unit": 0.0, "site_moments_μB": {"U": [2.42, -2.42], "As2": [0.04, -0.04]}, "with_spin_orbit": {"sizes_of_spin_moments_μB": {"U": 2.26}}, "without_it_on_the_same_k_points": {"sizes_of_spin_moments_μB": {"U": 2.43}}, "list_of_orders": [{"order": "the ground state's order (spins opposed in none of the U–U pairs at 4.14 Å, all at 7.19 Å and none at 7.23 Å)", "energy_meV_per_magnetic_atom": -31}, {"order": "spins opposed in none of the U–U pairs at 4.14 Å, all at 7.19 Å and all at 7.23 Å", "energy_meV_per_magnetic_atom": -4.6}, {"order": "parallel spins", "energy_meV_per_magnetic_atom": 0}, {"order": "spins opposed in none of the U–U pairs at 4.14 Å, none at 7.19 Å and all at 7.23 Å", "energy_meV_per_magnetic_atom": 0.7}, {"order": "spins opposed in all of the U–U pairs at 4.14 Å, none at 7.19 Å and all at 7.23 Å", "energy_meV_per_magnetic_atom": 27}]}, "structure": {"cell": {"a": 7.171, "b": 4.136, "c": 7.232, "beta": 109.36}, "sites": [["Y", "1a", 0, 0, 0], ["Y", "1e", 0.5, 0.5, 0], ["Th", "1f", 0, 0.5, 0.5], ["U", "1g", 0.5, 0, 0.5], ["As", "2m", 0.2544, 0, 0.7568], ["As", "2n", 0.2513, 0.5, 0.2453]], "relaxed_in": "r²SCAN+rVV10", "starting_structure": "a calculated one from the Alexandria database"}, "ground_state": {"method": "r²SCAN+rVV10", "program": "dft", "energy_above_hull_meV_per_atom": 3}, "notes_on_the_results": {"notes": ["By their coarse meshes of k-points, the list's energies can be several meV off.", "Spins are parallel out to 4.14 Å, and opposed in all of the U–U pairs at 7.17 Å and in none at 7.23 Å. The spins form alternating (100) layers, 6.8 Å apart.", "This is the lowest state found from nine collinear starts. The list's distances and energies, per U, are from rougher runs with fewer k-points, on the structure relaxed from parallel spins. With the two compared states relaxed and with the full k-points, this state lies 29 meV per U below parallel spins. The list leaves out further states, from +34 up."]}}